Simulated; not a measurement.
{"formula": "CuCoO3", "space_group": "R-3", "property": "surface energy and band edges", "of": {"face": "(0 1 -1 2)", "termination": "2 O, with CuCo at 0.38 Å beneath it as cut"}, "method": {"name": "r²SCAN+U (U = 2.3 eV on Co) on a slab, with HSE06 for the band edges that are marked so", "program": "dft", "known_error": "Magnets with a gap are untested, and on ten faces of other crystals ionisation energies were on average 0.8 eV too low in r²SCAN and 0.4 eV off in HSE06, and up to 1.7 and 1.1 too low. No slab in those tests had a U."}, "notes": ["The slab was started in the crystal's magnetic order, and no other was tried at the face.", "The band edges are the crystal's own, and leave out the face's states in the gap.", "The moments are sizes, for each element's outermost atoms, however deep those lie. Each is within a sphere whose radius is about 0.4 of its atom's shortest bond, so a change in that bond at the face changes the value by that alone.", "The cut breaks 7.9 Co–O (1.90 Å) and 7.9 Cu–O (1.94 Å) bonds per nm², for the two new faces together.", "With a U, the d or f electrons at a face may have several states, and no other was sought.", "The slab is bare and stoichiometric. A learned potential (PET-OMat) chose its cut and starting positions, from which r²SCAN+U relaxed it, with its middle held. A reconstruction may have been missed.", "The remaining notes are on the crystal's structure and ground state.", "r²SCAN binds monovalent Cu in oxides too weakly against divalent Cu and the metal, by about 0.1 eV for each Cu atom in our test against measurement. So it makes Cu₂O unstable against CuO and Cu, though the real one is stable.", "r²SCAN+U can choose the wrong magnetic order, or give one to a crystal that really has none."], "caution": "Some of these results are doubtful; see the notes after them.", "values": {"surface_energy_J_per_m2": 1.39, "ionisation_energy_eV": 6.37, "electron_affinity_eV": 5.36, "ionisation_energy_hse06_eV": 6.89, "electron_affinity_hse06_eV": 4.76, "gap_at_face_eV": 0.28, "filled_surface_states_above_valence_top_eV": 0.18, "empty_surface_states_below_conduction_bottom_eV": 0.54, "tensile_surface_stress_averaged_over_directions_N_per_m": 3.6, "outer_atoms_move_out_from_slab_middle_A": {"O": 0.01}, "moment_within_spheres_of_topmost_atoms_μB": {"Cu": 0.0}, "their_moment_within_spheres_in_the_crystal_μB": {"Cu": 0.92}}, "structure": {"cell": {"a": 4.849, "c": 13.228}, "sites": [["Cu", "6c", 0, 0, 0.1468], ["Co", "6c", 0, 0, 0.3441], ["O", "18f", 0.0096, 0.3091, 0.253]], "relaxed_in": "r²SCAN+U (U = 2.3 eV on Co)", "starting_structure": "a calculated one from the Open Quantum Materials Database", "slab": {"atoms": 50, "thickness_A": 17.7, "surface_cell": {"a": 4.85, "b": 5.22, "gamma": 90.0}}}, "ground_state": {"method": "r²SCAN+U", "program": "dft", "energy_above_hull_meV_per_atom": 40, "magnetic_order": "antiferromagnetic"}, "notes_on_the_results": {"notes": ["The band edges in HSE06 rest on its gap for the crystal, of 2.13 eV. If this gap lies between the filled and the empty d levels of Co, HSE06 may overstate it, since in pyrite it sets such levels over 1 eV farther apart than GW does (Zhang and Jiang, 2021, Front. Chem. 9, 747972).", "The remaining notes are on the crystal's structure and ground state.", "One compound that might be among its lowest competing phases, Cu₅Co₁₉O₃₂ (structure by analogy, space group R3m, with 56 atoms in its primitive cell), went uncalculated, so the energy above the hull may be too low.", "The crystal has moments on Cu, which has no U, and in our tests on such compounds the gap in r²SCAN+U was typically a third of HSE06's."]}, "run_times": {"this_property": ["The learned potential PET-OMat, first guess at the structure, which DFT may not use (10 atoms): 10 s on 4 vCPUs (AMD EPYC).", "The learned potential PET-OMat, screening and relaxations of candidate slabs, 3 runs (at most 96 atoms): from 61 s (1 face) to 4.5 min (14 faces) on 16 vCPUs (AMD EPYC), summing to 6.9 min.", "r²SCAN+U relaxation in a fixed cell, 7 runs (spin-polarised, cell with vacuum): from 22 s (30 atoms, 16 k-points, 4 steps) to 8.2 min (60 atoms, 48 k-points, 4 steps) on 16 vCPUs, summing to 18 min.", "r²SCAN+U single point, 9 runs (spin-polarised): from 30 s (30 atoms, 16 k-points, cell with vacuum) to 9.7 min (40 atoms, 96 k-points, cell with vacuum) on 16 vCPUs, summing to 27 min.", "r²SCAN+U single point, 3 runs (spin-polarised): from 21 s (30 atoms, 16 k-points, cell with vacuum) to 64 s (10 atoms, 360 k-points) on 4 vCPUs (AMD EPYC), summing to 2.3 min.", "r²SCAN+U single point with band energies, 3 runs (spin-polarised, cell with vacuum): from 83 s (50 atoms, 36 k-points, bands at 14 k-points) to 14 min (60 atoms, 96 k-points, bands at 29 k-points) on 16 vCPUs, summing to 19 min.", "r²SCAN+U single point with band energies (10 atoms, 98 k-points, bands at 1 k-point, spin-polarised): 15 s on 4 vCPUs (AMD EPYC).", "HSE06 single point with band energies (10 atoms, 98 k-points, bands at 5 k-points, spin-polarised): 42 s on 16 vCPUs (AMD EPYC).", "HSE06 single point, 3 runs (spin-polarised, cell with vacuum): from 3.3 min (30 atoms, 16 k-points) to 7.9 min (40 atoms, 15 k-points) on 16 vCPUs (AMD EPYC), summing to 17 min.", "Together these used 24 vCPU-hours.", "These runs were for 3 cuts of its faces together."]}}